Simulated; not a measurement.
{"formula": "Ba2SrSnO", "space_group": "Imma", "property": "plasma frequency and Fermi velocity", "method": {"name": "r²SCAN+rVV10", "program": "The DFT code and BoltzTraP2 26.3.1", "known_error": "In our tests on 28 metals, its plasma frequencies missed the measured ones by 13% in the median and were mostly too high, most of all in the magnets Fe and FeSn, at 1.7 and 2.6 times the measured."}, "caution": "Some of these results are doubtful; see the notes after them.", "structure": {"cell": {"a": 7.627, "b": 10.451, "c": 7.654}, "sites": [["Ba", "8g", 0.25, 0.0105, 0.25], ["Sr", "4e", 0, 0.25, 0.9766], ["Sn", "4e", 0, 0.25, 0.5057], ["O", "4a", 0, 0, 0]], "relaxed_in": "r²SCAN+rVV10", "starting_structure": "a calculated one, made by putting other elements into a structure from the Materials Project or the Crystallography Open Database and relaxing it with the learned potential PET-OMat"}, "values": {"plasma_frequency_eV": null, "rms_fermi_velocity_1e5_m_per_s": null, "resistivity_times_mean_free_path_1e-16_ohm_m2": null}, "ground_state": {"method": "r²SCAN+rVV10", "program": "dft", "energy_above_hull_meV_per_atom": 24, "magnetic_order": "none"}, "notes_on_the_results": {"notes": ["BoltzTraP2 interpolated the bands from 15625 irreducible k-points. The sums over the Fermi surface are at 300 K, without spin–orbit coupling. The plasma frequency is Drude's, unscreened. All electrons are taken to have one mean free path λ, which isn't calculated. Correlations that make electrons heavier are left out. The figures below failed a check, so they are only a guide, and aren't given as values.", "The plasma frequency is 0.58 eV along b, 0.31 along a and 0.29 along c, with a root mean square of 0.41. The root-mean-square velocity is 3.97 × 10⁵ m/s. On their own k-mesh, these sums have 0.013 states per eV and atom at the Fermi level.", "The resistivity times λ is 659 × 10⁻¹⁶ Ω m² along b, 1900 along a and 2200 along c, with a harmonic mean of 1200. A product of over 999 isn't given as a value, since it is only rough, and the k-mesh's noise can make it far too low.", "With under 0.02 states per eV and atom at the Fermi level the sums are unsure, since the k-meshes may miss or misjudge such small pockets of carriers.", "These figures aren't quite converged: between the two densest k-meshes that were used, the lowest, the middle and the highest plasma frequency differ by 0.02, 0.02 and 0.03 eV, and their root mean square by 6%.", "The remaining notes are on the crystal's structure and ground state.", "The ground state's bands, in r²SCAN+rVV10, touch or overlap only slightly, and that functional can close a real gap."]}, "run_times": {"this_property": ["r²SCAN+rVV10 single point with band energies, 21 runs (10 atoms, 144 k-points): from 7 s (bands at 46 k-points) to 1.9 min (bands at 2,232 k-points) on 16 vCPUs, summing to 18 min.", "BoltzTraP2, band interpolation and Boltzmann transport, 5 runs (10 atoms, 8 bands): from 2 s (125 irreducible k-points) to 16 s (1,963 irreducible k-points) on 4 vCPUs (AMD EPYC), summing to 27 s.", "BoltzTraP2, band interpolation and Boltzmann transport, 2 runs (10 atoms, 8 bands): 70 s (5,373 irreducible k-points) and 16 min (15,625 irreducible k-points) on 32 vCPUs.", "Together these used 14 vCPU-hours."]}}